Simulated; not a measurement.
{"formula": "Tl3Sb2AsTe6", "space_group": "C2/m", "property": "Bader charges", "method": {"name": "r²SCAN+rVV10, with Bader's analysis of the density", "program": "our DFT code", "known_error": "In our tests on over 100 crystals, our DFT code's and VASP's mean charges of an element differed by 0.01 e in the median, and by about 0.3 e at most, in perchlorates, where our DFT code's match a calculation with all the electrons."}, "notes": ["A Bader charge is not an oxidation state: in a salt it's usually smaller, and in an alloy it also counts how the atoms share the space.", "Our own script averages the atoms' charges, and gives any maximum of the density on a bond between two like atoms of a non-metal or metalloid to those atoms.", "The values leave out spin–orbit coupling.", "The remaining notes are on the crystal's structure and ground state.", "The ground state's two gaps alone don't show whether spin–orbit coupling has inverted the bands.", "Without spin–orbit coupling, a narrow gap in r²SCAN+rVV10 of a compound of Sb, Te, Hg or Tl can be too wide as well as too narrow.", "With spin–orbit coupling a gap in r²SCAN+rVV10 is usually too narrow, unless the bands are inverted, so it needn't be nearer the real one than the gap without."], "structure": {"cell": {"a": 7.578, "b": 13.108, "c": 8.186, "beta": 107.91}, "sites": [["Tl", "2a", 0, 0, 0], ["Tl", "4g", 0, 0.3256, 0], ["Sb", "4h", 0, 0.1661, 0.5], ["As", "2d", 0, 0.5, 0.5], ["Te", "4i", 0.2547, 0, 0.7189], ["Te", "8j", 0.2299, 0.3407, 0.7128]], "relaxed_in": "r²SCAN+rVV10", "starting_structure": "a calculated one from the Alexandria database"}, "values": {"mean_charges_e": {"Tl": 0.42, "Sb": 0.65, "As": 0.28, "Te": -0.47}, "mean_basin_volumes_Å3": {"Tl": 31.1, "Sb": 25.6, "As": 20.9, "Te": 36.9}}, "ground_state": {"method": "r²SCAN+rVV10", "program": "our DFT code", "energy_above_hull_meV_per_atom": 9, "magnetic_order": "none"}, "run_times": {"this_property": ["Our DFT code, r²SCAN+rVV10 single point with Bader charges (12 atoms, 96 k-points): 13 s on 16 vCPUs (Intel Xeon)."]}}